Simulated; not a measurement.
{"formula": "Fe5Co3", "space_group": "P2/m", "property": "magnetic ground state among collinear orders", "method": {"name": "r²SCAN", "program": "dft", "known_error": "On metals of V to Ni other than oxides and halides in our tests, it told rightly whether a magnet has a net moment or is an antiferromagnet in 82 of 96, made strong magnets' net moments 14% too large on average, and gave moments to 13 of 22 that have no magnetic order. Its competing phases and elements may have used any of our builds. Put on one zero, their energies agreed within 0.13 meV per atom in nine of ten, but about one magnetic run in fifty ended in another state."}, "notes": ["The moments are spins alone, and a site's is that within a sphere whose radius is about 0.4 of its atom's shortest bond.", "A label such as Fe1 counts that element's sites, in the structure's order.", "Moments that are too large can reverse the polarisation's sign, as they do in iron.", "r²SCAN puts the magnetic metals Cr, Fe and Co too low in energy beside many of their compounds, so one that has been made can seem unstable, most of all where that element is among its competing phases.", "In our tests r²SCAN made most magnetic metals' net moments too large, a few by over half. A weak moment can be several times too large, and even a large one may not be real."], "caution": "Some of these results are doubtful; see the notes after them.", "values": {"magnetic_order": "ferromagnetic", "kind_of_order_is_decided_in_this_method": true, "net_moment_μB_per_formula_unit": 19.46, "magnetisation_T": 2.47, "site_moments_μB": {"Fe1": 2.99, "Fe2": 2.86, "Fe3": 2.95, "Co1": 1.95, "Co2": 1.98}, "spin_polarisation_at_fermi_level_percent": -27, "list_of_orders": [{"order": "parallel spins", "energy_meV_per_magnetic_atom": 0}, {"order": "parallel spins on Fe2, Fe3, Co1 and Co2 with Fe1 opposed", "energy_meV_per_magnetic_atom": 224}, {"order": "spins opposed in none of the Co1–Fe2 pairs at 2.43 Å, half of the Co2–Fe2 pairs at 2.45 Å, none of the Co1–Fe1 pairs at 2.46 Å and none of the Co2–Co2 pairs at 2.46 Å", "energy_meV_per_magnetic_atom": 257}, {"order": "spins opposed in all of the Co1–Fe2 pairs at 2.43 Å, all of the Co2–Fe2 pairs at 2.45 Å, none of the Co1–Fe1 pairs at 2.46 Å and all of the Co2–Co2 pairs at 2.46 Å", "energy_meV_per_magnetic_atom": 309}]}, "structure": {"cell": {"a": 4.728, "b": 4.014, "c": 4.91, "beta": 100.33}, "sites": [["Fe", "1a", 0, 0, 0], ["Fe", "2m", 0.4924, 0, 0.7486], ["Fe", "2n", 0.245, 0.5, 0.3751], ["Co", "1c", 0, 0, 0.5], ["Co", "2n", 0.2502, 0.5, 0.8759]], "relaxed_in": "r²SCAN", "starting_structure": "a calculated one from the Alexandria database"}, "ground_state": {"method": "r²SCAN", "program": "dft", "energy_above_hull_meV_per_atom": 19}, "notes_on_the_results": {"notes": ["By their coarse meshes of k-points, the list's energies can be several meV off.", "The polarisation is averaged over about 0.1 eV, and is negative since it favours the minority spin.", "The crystal lies 19 meV per atom above another structure of this formula, one from the Materials Project in space group Im-3m.", "This is the lowest state found from 40 collinear starts. The list's distances and energies, per Fe or Co atom, are from rougher runs with fewer k-points, on the structure relaxed from parallel spins. With the two compared states relaxed and with the full k-points, the best other state lies 241 meV per Fe or Co atom higher. The list leaves out further states, from +273 up."]}}